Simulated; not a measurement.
{"formula": "MgRh2Ga", "space_group": "P4/mmm", "property": "optical response and colour of a metal", "method": {"name": "r²SCAN", "program": "dft", "known_error": "In our tests on 21 metals, its reflectance near 633 nm missed the measured one by 4 percentage points in the median, but by 19 to 28 in copper, TiN and AuAl₂, and in an earlier test by 38 in VN."}, "notes": ["The spectrum is that of independent particles, without local fields or spin–orbit coupling. The free electrons' damping isn't calculated, but taken as 0.1 eV. The transitions between bands are smeared by 0.1 eV, and their lifetimes, which would smooth peaks and dips, are left out.", "A reflectance is a flat surface's at normal incidence, and the colour is that of its mirror reflection in daylight. They and ε are means over polarisations. The film is free-standing and has that mean ε, and the sunlight is AM1.5G. The sphere is far smaller than the wavelength, and a value for a range is a mean over photon energy.", "The lowest plasmon is taken as the first energy at which ε₁ rises through zero with an ε₂ under 2, or under 5 if that zero is sharp. The strongest peak of energy loss can lie far higher. Over 8 eV ε₁ often grazes zero, so the plasmon can be many eV wide, and another zero could have counted. Its energy hasn't been tested against measurement."], "values": {"unscreened_plasma_energy_of_free_electrons_eV": 5.94, "polarisation_of_plasmon_and_onset": "none, as they are those of the mean ε", "lowest_plasmon_eV": 18.62, "interband_onset_eV": null, "reflectance_percent": {"450 nm": 51, "550 nm": 50, "633 nm": 51, "650 nm": 52}, "permittivity_at_633_nm": {"ε1": -0.74, "ε2": 16}, "interband_ε2": {"0.5 eV": 17, "0.75 eV": 15, "1 eV": 15, "1.25 eV": 15, "1.5 eV": 16, "2 eV": 16, "3 eV": 12, "5 eV": 4.9}, "plasmonic_quality_−ε1/ε2_at_633_nm": 0.04, "colour_CIELAB": {"L*": 76, "a*": 1, "b*": 0, "C*": 1}, "sunlight_absorbed_by_an_opaque_piece_percent": 41, "daylight_through_a_10_nm_film_percent": 28, "width_of_hyperbolic_range_eV": 0.0, "absorption_of_a_small_sphere_in_water_um2_per_um3": {"400 to 700 nm": 18, "700 to 1350 nm": 7.7}, "mean_interband_ε2_from_800_to_2500_nm": 15}, "structure": {"cell": {"a": 4.272, "c": 3.042}, "sites": [["Mg", "1a", 0, 0, 0], ["Rh", "2e", 0, 0.5, 0.5], ["Ga", "1c", 0.5, 0.5, 0]], "relaxed_in": "r²SCAN", "starting_structure": "a calculated one from the Open Quantum Materials Database"}, "ground_state": {"method": "r²SCAN", "program": "dft", "energy_above_hull_meV_per_atom": 9, "magnetic_order": "none"}, "notes_on_the_results": {"notes": ["The free electrons' plasma energy is 5.94 eV (5.9 across c and 6.0 along c). The mean ε₁ first rises through zero at 4.32 eV, but with an ε₂ of 5.2 that is too damped to count as a plasmon. The lowest zero that is sharp, or has little loss, is the plasmon at 18.62 eV.", "Up to 8 eV, the mean ε₂ of the transitions between bands has a local peak of 7.6 at 5.9 eV. It is already over 1 at 0.3 eV, the lowest energy that is looked at, so no onset is given. A clear window, in which it stays under 1 just above the plasmon, is looked for only where the plasmon lies under 5 eV.", "At 633 nm, by axis, ε is −1.7 + 17i across c and 1.3 + 15i along c. Depending on the polarisation, it reflects 53% across c and 48% along c, a contrast of 6 points by the unrounded values.", "Between 0.5 and 5 eV, a small sphere of it in water absorbs with its most prominent peak at 4.16 eV, where its cross-section for each volume is 66 μm² per μm³ and ε is −1.5 + 5.3i for the polarisation that absorbs most. The sphere's plasmon needs ε₁ near −3.5 and a small ε₂.", "From 1.70 eV to 2.58 eV, ε₁ is negative for one polarisation and positive for another, and that is the widest of several such stretches. But to count as hyperbolic it has to be larger in size than ε₂ in both, and no such range is 0.05 eV wide. Within that stretch it comes nearest at 1.84 eV, where ε is −1.9 + 18i across c and 1.4 + 15i along c.", "The remaining notes are on the crystal's structure and ground state.", "The crystal lies 9 meV per atom above another structure of this formula, one from the Materials Project in space group Fm-3m."]}, "run_times": {"this_property": ["r²SCAN single point with independent-particle optics (4 atoms, 980 k-points, 490-point k-mesh for the optics, 57 bands, k·p interpolation between the k-points): 43 s on 4 vCPUs (Intel Xeon)."]}}